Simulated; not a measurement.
{"series": "the step X• + H₂O → X–OH + H (X is the site's own atom), at the dangling bonds in a stack of GeO₂ on Ge(001)", "what_changes": "the site", "about": "These values are gathered from the members' own records, and the series may have further members that aren't given here. A pair of members is compared in the methods that have both. The methods disagree on it if two put it in opposite orders, each by more than any stated margin, and it's otherwise too close to tell if one is within that margin. Signs are counted likewise. A percentage is null where the mean size is within the margin. Agreement between methods doesn't show that they're right.", "quantities": [{"quantity": "the barrier from the start, in eV", "methods_and_checks": ["Plane-wave PAW DFT, with waves that fade out about a cutoff of 510 eV and end at 561, the one k-point (¼, ¼, ¼) and 0.01 eV of Gaussian smearing. A learned potential proposed each route, and r²SCAN and HSE06 each relaxed its ends and its elastic band, unless a member's note says otherwise. The other hybrids are single points on HSE06's path, and the other functionals on r²SCAN's. Each member has its own lowest route, so the partner atoms can differ, as well as what the series changes. A route has a start and an end. Each is this route's own local minimum, with the reactants or the products side by side, and their lowest form can lie well under it. A site alone was relaxed once from the clean stack's structure, with no search for lower forms. Against 10 measured activation energies of H₂'s reaction with dangling bonds and of the H's loss, with zero-point terms, HSE06 was 0.35 eV off on average (16% of their size). That missed our marks, but beat predicting no change between like cases. The others' mean misses were: HISS 0.36 eV (17%), r²SCAN 0.39 eV (18%). At the Si and Ge of a channel, its barriers counted from H₂ in the gas were on average 0.33 eV too low (21%), and its energies to free an H atom 0.48 eV too high (18%). Some of the measured barriers count from H₂ dissolved in the oxide, which could move that first error by 0.1 eV (6%) either way. Those are all in Si, SiGe, SiC or SiO₂, and no other material's, passivant's or step's energy was checked."], "members": [{"member": "a dangling bond on Ge, backed by three Ge, at H101, 1.5 Å into the Ge from interface 2, Ge(001) under GeO₂", "note": "In HSE06 and r²SCAN the end lies under 0.03 eV below the top, and so is hardly a minimum. In HSE06 the path from the end has to climb at least 0.54 eV out of a well past the top, which is more than its barrier. So no rate is given that way. In HSE06 the path passes a well of at least 0.54 eV, so it is more than one step, and only one of its tops was climbed. In r²SCAN the path from the end has to climb at least 0.56 eV out of a well past the top, which is more than its barrier. So no rate is given that way. In r²SCAN the path passes a well of at least 0.56 eV, so it is more than one step, and only one of its tops was climbed.", "HSE06": 1.7, "HISS": 1.67, "LC-ωPBE": 1.51, "r²SCAN": 1.64, "r²SCAN+rVV10": 1.63, "RPBE": 1.87}, {"member": "a dangling bond on Ge, backed by three O, at H104, 3.7 Å into the amorphous GeO₂ from interface 2, Ge(001) under GeO₂", "note": "In HSE06 and r²SCAN the H that is given off ends bonded to Ge5, and not as a free atom. In r²SCAN another route's start, with the reactants placed otherwise, lies 0.19 eV under this one's, so the barrier from there is that much higher.", "HSE06": 1.69, "HISS": 1.74, "LC-ωPBE": 1.69, "r²SCAN": 1.64, "r²SCAN+rVV10": 1.64, "RPBE": 1.7}, {"member": "a dangling bond on Ge, backed by two Ge and one O, at H99, 0.9 Å into the Ge from interface 1, Ge(001) under GeO₂", "note": "In HSE06 and r²SCAN the H that is given off ends bonded to Ge84, and not as a free atom. In HSE06 and r²SCAN the program warned that an end may lie above its minimum, which would make the barrier from it too low. In HSE06 the path from the end has to climb at least 0.82 eV out of a well past the top, which is more than its barrier. So no rate is given that way. In HSE06 the path passes a well of at least 0.82 eV, so it is more than one step, and only one of its tops was climbed. In HSE06 the path dips at least 0.54 eV under its start on that side of the top, so the barrier from that dip is higher. In HSE06 the path dips at least 0.10 eV under its end on that side of the top, so the barrier from that dip is higher. In r²SCAN the path from the end has to climb at least 0.79 eV out of a well past the top, which is more than its barrier. So no rate is given that way. In r²SCAN the path passes a well of at least 0.79 eV, so it is more than one step, and only one of its tops was climbed. In r²SCAN the path dips at least 0.55 eV under its start on that side of the top, so the barrier from that dip is higher. In r²SCAN the path dips at least 0.11 eV under its end on that side of the top, so the barrier from that dip is higher.", "HSE06": 1.66, "HISS": 1.81, "LC-ωPBE": 1.82, "r²SCAN": 1.58, "r²SCAN+rVV10": 1.59, "RPBE": 1.52}], "agreement": {"margin": 0.05, "all methods": {"on_each_member's_sign": {"agree": 3, "disagree": 0}, "on_each_pair's_order": {"agree": 0, "disagree": 3}}, "HISS against HSE06": {"on_each_member's_sign": {"agree": 3, "disagree": 0}, "on_each_pair's_order": {"agree": 0, "disagree": 0, "too_close_to_tell": 3}, "mean_difference": 0.0567, "mean_absolute_difference_as_percent_of_the_mean_size": 4.6, "mean_absolute_difference_in_changes_between_members_as_percent_of_their_mean_size": null}, "LC-ωPBE against HSE06": {"on_each_member's_sign": {"agree": 3, "disagree": 0}, "on_each_pair's_order": {"agree": 0, "disagree": 0, "too_close_to_tell": 3}, "mean_difference": -0.01, "mean_absolute_difference_as_percent_of_the_mean_size": 6.9, "mean_absolute_difference_in_changes_between_members_as_percent_of_their_mean_size": null}, "r²SCAN against HSE06": {"on_each_member's_sign": {"agree": 3, "disagree": 0}, "on_each_pair's_order": {"agree": 0, "disagree": 0, "too_close_to_tell": 3}, "mean_difference": -0.0633, "mean_absolute_difference_as_percent_of_the_mean_size": 3.8, "mean_absolute_difference_in_changes_between_members_as_percent_of_their_mean_size": null}, "r²SCAN+rVV10 against HSE06": {"on_each_member's_sign": {"agree": 3, "disagree": 0}, "on_each_pair's_order": {"agree": 0, "disagree": 0, "too_close_to_tell": 3}, "mean_difference": -0.0633, "mean_absolute_difference_as_percent_of_the_mean_size": 3.8, "mean_absolute_difference_in_changes_between_members_as_percent_of_their_mean_size": null}, "RPBE against HSE06": {"on_each_member's_sign": {"agree": 3, "disagree": 0}, "on_each_pair's_order": {"agree": 0, "disagree": 0, "too_close_to_tell": 3}, "mean_difference": 0.0133, "mean_absolute_difference_as_percent_of_the_mean_size": 6.3, "mean_absolute_difference_in_changes_between_members_as_percent_of_their_mean_size": null}}}, {"quantity": "the reverse barrier, in eV", "methods_and_checks": ["Plane-wave PAW DFT, with waves that fade out about a cutoff of 510 eV and end at 561, the one k-point (¼, ¼, ¼) and 0.01 eV of Gaussian smearing. A learned potential proposed each route, and r²SCAN and HSE06 each relaxed its ends and its elastic band, unless a member's note says otherwise. The other hybrids are single points on HSE06's path, and the other functionals on r²SCAN's. Each member has its own lowest route, so the partner atoms can differ, as well as what the series changes. A route has a start and an end. Each is this route's own local minimum, with the reactants or the products side by side, and their lowest form can lie well under it. A site alone was relaxed once from the clean stack's structure, with no search for lower forms. Against 10 measured activation energies of H₂'s reaction with dangling bonds and of the H's loss, with zero-point terms, HSE06 was 0.35 eV off on average (16% of their size). That missed our marks, but beat predicting no change between like cases. The others' mean misses were: HISS 0.36 eV (17%), r²SCAN 0.39 eV (18%). At the Si and Ge of a channel, its barriers counted from H₂ in the gas were on average 0.33 eV too low (21%), and its energies to free an H atom 0.48 eV too high (18%). Some of the measured barriers count from H₂ dissolved in the oxide, which could move that first error by 0.1 eV (6%) either way. Those are all in Si, SiGe, SiC or SiO₂, and no other material's, passivant's or step's energy was checked."], "members": [{"member": "a dangling bond on Ge, backed by three Ge, at H101, 1.5 Å into the Ge from interface 2, Ge(001) under GeO₂", "note": "In HSE06 and r²SCAN the end lies under 0.03 eV below the top, and so is hardly a minimum. In HSE06 the path from the end has to climb at least 0.54 eV out of a well past the top, which is more than its barrier. So no rate is given that way. In HSE06 the path passes a well of at least 0.54 eV, so it is more than one step, and only one of its tops was climbed. In r²SCAN the path from the end has to climb at least 0.56 eV out of a well past the top, which is more than its barrier. So no rate is given that way. In r²SCAN the path passes a well of at least 0.56 eV, so it is more than one step, and only one of its tops was climbed.", "HSE06": 0.01, "HISS": 0.06, "LC-ωPBE": 0.09, "r²SCAN": 0.01, "r²SCAN+rVV10": 0.02, "RPBE": 0.0}, {"member": "a dangling bond on Ge, backed by three Ge, at H98, 0.9 Å into the Ge from interface 1, Ge(001) under GeO₂", "note": "In HSE06 and r²SCAN the step between the relaxed ends differs from its name, as Ge93–O194 is bonded at both ends. In HSE06 and r²SCAN the H that is given off ends bonded to Ge89, and not as a free atom. In HSE06 the program warned that an end may lie above its minimum, which would make the barrier from it too low. In HSE06 and r²SCAN an atom over 5 Å away moves by over 0.4 Å between the ends, so the energies may include a change in the stack itself. In HSE06 the path passes a well of at least 0.38 eV, so it is more than one step, and only one of its tops was climbed. In HSE06 the path dips at least 0.22 eV under its end on that side of the top, so the barrier from that dip is higher.", "HSE06": 0.38, "HISS": 0.52, "LC-ωPBE": 0.64, "r²SCAN": 0.39, "r²SCAN+rVV10": 0.39, "RPBE": 0.27}, {"member": "a dangling bond on Ge, backed by three O, at H104, 3.7 Å into the amorphous GeO₂ from interface 2, Ge(001) under GeO₂", "note": "In HSE06 and r²SCAN the H that is given off ends bonded to Ge5, and not as a free atom. In r²SCAN another route's start, with the reactants placed otherwise, lies 0.19 eV under this one's, so the barrier from there is that much higher.", "HSE06": 1.61, "HISS": 1.73, "LC-ωPBE": 1.62, "r²SCAN": 1.56, "r²SCAN+rVV10": 1.56, "RPBE": 1.56}], "agreement": {"margin": 0.05, "all methods": {"on_each_member's_sign": {"agree": 2, "disagree": 0, "too_close_to_tell": 1}, "on_each_pair's_order": {"agree": 3, "disagree": 0}}, "HISS against HSE06": {"on_each_member's_sign": {"agree": 2, "disagree": 0, "too_close_to_tell": 1}, "on_each_pair's_order": {"agree": 3, "disagree": 0}, "mean_difference": 0.103, "mean_absolute_difference_as_percent_of_the_mean_size": 15.5, "mean_absolute_difference_in_changes_between_members_as_percent_of_their_mean_size": 5.6}, "LC-ωPBE against HSE06": {"on_each_member's_sign": {"agree": 2, "disagree": 0, "too_close_to_tell": 1}, "on_each_pair's_order": {"agree": 3, "disagree": 0}, "mean_difference": 0.117, "mean_absolute_difference_as_percent_of_the_mean_size": 17.5, "mean_absolute_difference_in_changes_between_members_as_percent_of_their_mean_size": 15.6}, "r²SCAN against HSE06": {"on_each_member's_sign": {"agree": 2, "disagree": 0, "too_close_to_tell": 1}, "on_each_pair's_order": {"agree": 3, "disagree": 0}, "mean_difference": -0.0133, "mean_absolute_difference_as_percent_of_the_mean_size": 3.0, "mean_absolute_difference_in_changes_between_members_as_percent_of_their_mean_size": 3.8}, "r²SCAN+rVV10 against HSE06": {"on_each_member's_sign": {"agree": 2, "disagree": 0, "too_close_to_tell": 1}, "on_each_pair's_order": {"agree": 3, "disagree": 0}, "mean_difference": -0.01, "mean_absolute_difference_as_percent_of_the_mean_size": 3.5, "mean_absolute_difference_in_changes_between_members_as_percent_of_their_mean_size": 3.8}, "RPBE against HSE06": {"on_each_member's_sign": {"agree": 2, "disagree": 0, "too_close_to_tell": 1}, "on_each_pair's_order": {"agree": 3, "disagree": 0}, "mean_difference": -0.0567, "mean_absolute_difference_as_percent_of_the_mean_size": 8.5, "mean_absolute_difference_in_changes_between_members_as_percent_of_their_mean_size": 6.2}}}, {"quantity": "the reaction energy, in eV", "methods_and_checks": ["Plane-wave PAW DFT, with waves that fade out about a cutoff of 510 eV and end at 561, the one k-point (¼, ¼, ¼) and 0.01 eV of Gaussian smearing. A learned potential proposed each route, and r²SCAN and HSE06 each relaxed its ends and its elastic band, unless a member's note says otherwise. The other hybrids are single points on HSE06's path, and the other functionals on r²SCAN's. Each member has its own lowest route, so the partner atoms can differ, as well as what the series changes. A route has a start and an end. Each is this route's own local minimum, with the reactants or the products side by side, and their lowest form can lie well under it. A site alone was relaxed once from the clean stack's structure, with no search for lower forms. Against 10 measured activation energies of H₂'s reaction with dangling bonds and of the H's loss, with zero-point terms, HSE06 was 0.35 eV off on average (16% of their size). That missed our marks, but beat predicting no change between like cases. The others' mean misses were: HISS 0.36 eV (17%), r²SCAN 0.39 eV (18%). At the Si and Ge of a channel, its barriers counted from H₂ in the gas were on average 0.33 eV too low (21%), and its energies to free an H atom 0.48 eV too high (18%). Some of the measured barriers count from H₂ dissolved in the oxide, which could move that first error by 0.1 eV (6%) either way. Those are all in Si, SiGe, SiC or SiO₂, and no other material's, passivant's or step's energy was checked."], "members": [{"member": "a dangling bond on Ge, backed by three Ge, at H101, 1.5 Å into the Ge from interface 2, Ge(001) under GeO₂", "note": "In HSE06 and r²SCAN the end lies under 0.03 eV below the top, and so is hardly a minimum. In HSE06 the path from the end has to climb at least 0.54 eV out of a well past the top, which is more than its barrier. So no rate is given that way. In HSE06 the path passes a well of at least 0.54 eV, so it is more than one step, and only one of its tops was climbed. In r²SCAN the path from the end has to climb at least 0.56 eV out of a well past the top, which is more than its barrier. So no rate is given that way. In r²SCAN the path passes a well of at least 0.56 eV, so it is more than one step, and only one of its tops was climbed.", "HSE06": 1.68, "HISS": 1.62, "LC-ωPBE": 1.42, "r²SCAN": 1.62, "r²SCAN+rVV10": 1.61, "RPBE": 1.87}, {"member": "a dangling bond on Ge, backed by three Ge, at H102, 1.5 Å into the Ge from interface 2, Ge(001) under GeO₂", "note": "In r²SCAN the H that is given off ends bonded to Ge15, and not as a free atom. In r²SCAN the program warned that an end may lie above its minimum, which would make the barrier from it too low. In r²SCAN the path passes a well of at least 0.35 eV, so it is more than one step, and only one of its tops was climbed. In r²SCAN the path dips at least 0.13 eV under its end on that side of the top, so the barrier from that dip is higher. The hybrids' values are single points on r²SCAN's path.", "HSE06": 1.05, "HISS": 1.04, "LC-ωPBE": 0.83, "r²SCAN": 1.01, "r²SCAN+rVV10": 1.02, "RPBE": 1.07}, {"member": "a dangling bond on Ge, backed by three O, at H104, 3.7 Å into the amorphous GeO₂ from interface 2, Ge(001) under GeO₂", "note": "In HSE06 and r²SCAN the H that is given off ends bonded to Ge5, and not as a free atom. In r²SCAN another route's start, with the reactants placed otherwise, lies 0.19 eV under this one's, so the barrier from there is that much higher.", "HSE06": 0.08, "HISS": 0.01, "LC-ωPBE": 0.07, "r²SCAN": 0.07, "r²SCAN+rVV10": 0.08, "RPBE": 0.14}], "agreement": {"margin": 0.05, "all methods": {"on_each_member's_sign": {"agree": 2, "disagree": 0, "too_close_to_tell": 1}, "on_each_pair's_order": {"agree": 3, "disagree": 0}}, "HISS against HSE06": {"on_each_member's_sign": {"agree": 2, "disagree": 0, "too_close_to_tell": 1}, "on_each_pair's_order": {"agree": 3, "disagree": 0}, "mean_difference": -0.0467, "mean_absolute_difference_as_percent_of_the_mean_size": 5.0, "mean_absolute_difference_in_changes_between_members_as_percent_of_their_mean_size": 3.8}, "LC-ωPBE against HSE06": {"on_each_member's_sign": {"agree": 3, "disagree": 0}, "on_each_pair's_order": {"agree": 3, "disagree": 0}, "mean_difference": -0.163, "mean_absolute_difference_as_percent_of_the_mean_size": 17.4, "mean_absolute_difference_in_changes_between_members_as_percent_of_their_mean_size": 15.6}, "r²SCAN against HSE06": {"on_each_member's_sign": {"agree": 3, "disagree": 0}, "on_each_pair's_order": {"agree": 3, "disagree": 0}, "mean_difference": -0.0367, "mean_absolute_difference_as_percent_of_the_mean_size": 3.9, "mean_absolute_difference_in_changes_between_members_as_percent_of_their_mean_size": 3.1}, "r²SCAN+rVV10 against HSE06": {"on_each_member's_sign": {"agree": 3, "disagree": 0}, "on_each_pair's_order": {"agree": 3, "disagree": 0}, "mean_difference": -0.0333, "mean_absolute_difference_as_percent_of_the_mean_size": 3.6, "mean_absolute_difference_in_changes_between_members_as_percent_of_their_mean_size": 4.4}, "RPBE against HSE06": {"on_each_member's_sign": {"agree": 3, "disagree": 0}, "on_each_pair's_order": {"agree": 3, "disagree": 0}, "mean_difference": 0.09, "mean_absolute_difference_as_percent_of_the_mean_size": 9.6, "mean_absolute_difference_in_changes_between_members_as_percent_of_their_mean_size": 10.6}}}, {"quantity": "the top's height over the separated reactants, with the site neutral, any molecule in the gas and any carrier at the band edge of Ge, in eV", "methods_and_checks": ["Plane-wave PAW DFT, with waves that fade out about a cutoff of 510 eV and end at 561, the one k-point (¼, ¼, ¼) and 0.01 eV of Gaussian smearing. A learned potential proposed each route, and r²SCAN and HSE06 each relaxed its ends and its elastic band, unless a member's note says otherwise. The other hybrids are single points on HSE06's path, and the other functionals on r²SCAN's. Each member has its own lowest route, so the partner atoms can differ, as well as what the series changes. A route has a start and an end. Each is this route's own local minimum, with the reactants or the products side by side, and their lowest form can lie well under it. A site alone was relaxed once from the clean stack's structure, with no search for lower forms. Against 10 measured activation energies of H₂'s reaction with dangling bonds and of the H's loss, with zero-point terms, HSE06 was 0.35 eV off on average (16% of their size). That missed our marks, but beat predicting no change between like cases. The others' mean misses were: HISS 0.36 eV (17%), r²SCAN 0.39 eV (18%). At the Si and Ge of a channel, its barriers counted from H₂ in the gas were on average 0.33 eV too low (21%), and its energies to free an H atom 0.48 eV too high (18%). Some of the measured barriers count from H₂ dissolved in the oxide, which could move that first error by 0.1 eV (6%) either way. Those are all in Si, SiGe, SiC or SiO₂, and no other material's, passivant's or step's energy was checked."], "members": [{"member": "a dangling bond on Ge, backed by three Ge, at H101, 1.5 Å into the Ge from interface 2, Ge(001) under GeO₂", "note": "In HSE06 and r²SCAN the end lies under 0.03 eV below the top, and so is hardly a minimum. In HSE06 the path from the end has to climb at least 0.54 eV out of a well past the top, which is more than its barrier. So no rate is given that way. In HSE06 the path passes a well of at least 0.54 eV, so it is more than one step, and only one of its tops was climbed. In r²SCAN the path from the end has to climb at least 0.56 eV out of a well past the top, which is more than its barrier. So no rate is given that way. In r²SCAN the path passes a well of at least 0.56 eV, so it is more than one step, and only one of its tops was climbed.", "HSE06": 1.74, "HISS": 1.67, "LC-ωPBE": 1.53, "r²SCAN": 1.44, "r²SCAN+rVV10": 1.22, "RPBE": 2.29}, {"member": "a dangling bond on Ge, backed by three Ge, at H98, 0.9 Å into the Ge from interface 1, Ge(001) under GeO₂", "note": "In HSE06 and r²SCAN the step between the relaxed ends differs from its name, as Ge93–O194 is bonded at both ends. In HSE06 and r²SCAN the H that is given off ends bonded to Ge89, and not as a free atom. In HSE06 the program warned that an end may lie above its minimum, which would make the barrier from it too low. In HSE06 and r²SCAN an atom over 5 Å away moves by over 0.4 Å between the ends, so the energies may include a change in the stack itself. In HSE06 the path passes a well of at least 0.38 eV, so it is more than one step, and only one of its tops was climbed. In HSE06 the path dips at least 0.22 eV under its end on that side of the top, so the barrier from that dip is higher.", "HSE06": 1.75, "HISS": 1.83, "LC-ωPBE": 1.88, "r²SCAN": 1.43, "r²SCAN+rVV10": 1.22, "RPBE": 2.11}, {"member": "a dangling bond on Ge, backed by three O, at H104, 3.7 Å into the amorphous GeO₂ from interface 2, Ge(001) under GeO₂", "note": "In HSE06 and r²SCAN the H that is given off ends bonded to Ge5, and not as a free atom. In r²SCAN another route's start, with the reactants placed otherwise, lies 0.19 eV under this one's, so the barrier from there is that much higher.", "HSE06": 1.59, "HISS": 1.58, "LC-ωPBE": 1.58, "r²SCAN": 1.29, "r²SCAN+rVV10": 1.07, "RPBE": 2.11}, {"member": "a dangling bond on Ge, backed by two Ge and one O, at H99, 0.9 Å into the Ge from interface 1, Ge(001) under GeO₂", "note": "In HSE06 and r²SCAN the H that is given off ends bonded to Ge84, and not as a free atom. In HSE06 and r²SCAN the program warned that an end may lie above its minimum, which would make the barrier from it too low. In HSE06 the path from the end has to climb at least 0.82 eV out of a well past the top, which is more than its barrier. So no rate is given that way. In HSE06 the path passes a well of at least 0.82 eV, so it is more than one step, and only one of its tops was climbed. In HSE06 the path dips at least 0.54 eV under its start on that side of the top, so the barrier from that dip is higher. In HSE06 the path dips at least 0.10 eV under its end on that side of the top, so the barrier from that dip is higher. In r²SCAN the path from the end has to climb at least 0.79 eV out of a well past the top, which is more than its barrier. So no rate is given that way. In r²SCAN the path passes a well of at least 0.79 eV, so it is more than one step, and only one of its tops was climbed. In r²SCAN the path dips at least 0.55 eV under its start on that side of the top, so the barrier from that dip is higher. In r²SCAN the path dips at least 0.11 eV under its end on that side of the top, so the barrier from that dip is higher.", "HSE06": 1.92, "HISS": 2.0, "LC-ωPBE": 2.03, "r²SCAN": 1.59, "r²SCAN+rVV10": 1.38, "RPBE": 2.29}], "agreement": {"margin": 0.05, "all methods": {"on_each_member's_sign": {"agree": 4, "disagree": 0}, "on_each_pair's_order": {"agree": 2, "disagree": 1, "too_close_to_tell": 3}}, "HISS against HSE06": {"on_each_member's_sign": {"agree": 4, "disagree": 0}, "on_each_pair's_order": {"agree": 5, "disagree": 0, "too_close_to_tell": 1}, "mean_difference": 0.02, "mean_absolute_difference_as_percent_of_the_mean_size": 3.4, "mean_absolute_difference_in_changes_between_members_as_percent_of_their_mean_size": 54.0}, "LC-ωPBE against HSE06": {"on_each_member's_sign": {"agree": 4, "disagree": 0}, "on_each_pair's_order": {"agree": 4, "disagree": 0, "too_close_to_tell": 2}, "mean_difference": 0.005, "mean_absolute_difference_as_percent_of_the_mean_size": 6.6, "mean_absolute_difference_in_changes_between_members_as_percent_of_their_mean_size": 114.0}, "r²SCAN against HSE06": {"on_each_member's_sign": {"agree": 4, "disagree": 0}, "on_each_pair's_order": {"agree": 5, "disagree": 0, "too_close_to_tell": 1}, "mean_difference": -0.312, "mean_absolute_difference_as_percent_of_the_mean_size": 17.9, "mean_absolute_difference_in_changes_between_members_as_percent_of_their_mean_size": 11.0}, "r²SCAN+rVV10 against HSE06": {"on_each_member's_sign": {"agree": 4, "disagree": 0}, "on_each_pair's_order": {"agree": 5, "disagree": 0, "too_close_to_tell": 1}, "mean_difference": -0.528, "mean_absolute_difference_as_percent_of_the_mean_size": 30.1, "mean_absolute_difference_in_changes_between_members_as_percent_of_their_mean_size": 7.0}, "RPBE against HSE06": {"on_each_member's_sign": {"agree": 4, "disagree": 0}, "on_each_pair's_order": {"agree": 3, "disagree": 0, "too_close_to_tell": 3}, "mean_difference": 0.45, "mean_absolute_difference_as_percent_of_the_mean_size": 25.7, "mean_absolute_difference_in_changes_between_members_as_percent_of_their_mean_size": 72.0}}}]}